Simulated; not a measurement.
{"formula": "La2Ir3Al9", "space_group": "Cmcm", "property": "optical response and colour of a metal", "method": {"name": "r²SCAN", "program": "dft", "known_error": "In our tests on 21 metals, its reflectance near 633 nm missed the measured one by 4 percentage points in the median, but by 19 to 28 in copper, TiN and AuAl₂, and in an earlier test by 38 in VN."}, "notes": ["The spectrum is that of independent particles, without local fields or spin–orbit coupling. The free electrons' damping isn't calculated, but taken as 0.1 eV. The transitions between bands are smeared by 0.1 eV, and their lifetimes, which would smooth peaks and dips, are left out.", "A reflectance is a flat surface's at normal incidence, and the colour is that of its mirror reflection in daylight. They and ε are means over polarisations. The film is free-standing and has that mean ε, and the sunlight is AM1.5G. The sphere is far smaller than the wavelength, and a value for a range is a mean over photon energy.", "r²SCAN misplaces the f levels of La, so the transitions from or to them are unreliable.", "The lowest plasmon is taken as the first energy at which ε₁ rises through zero with an ε₂ under 2, or under 5 if that zero is sharp. The strongest peak of energy loss can lie far higher. Over 8 eV ε₁ often grazes zero, so the plasmon can be many eV wide, and another zero could have counted. Its energy hasn't been tested against measurement."], "values": {"unscreened_plasma_energy_of_free_electrons_eV": 2.95, "least_unscreened_plasma_energy_over_polarisations_eV": 2.09, "polarisation_of_plasmon_and_onset": "along a", "lowest_plasmon_eV": 15.96, "interband_onset_eV": null, "reflectance_percent": {"450 nm": 51, "550 nm": 52, "633 nm": 47, "650 nm": 46}, "permittivity_at_633_nm": {"ε1": 18, "ε2": 17}, "interband_ε2": {"0.5 eV": 37, "0.75 eV": 24, "1 eV": 9.7, "1.25 eV": 6.4, "1.5 eV": 12, "2 eV": 18, "3 eV": 20, "5 eV": 11}, "colour_CIELAB": {"L*": 77, "a*": -3, "b*": 0, "C*": 3}, "sunlight_absorbed_by_an_opaque_piece_percent": 52, "daylight_through_a_10_nm_film_percent": 18, "width_of_hyperbolic_range_eV": 0.0, "absorption_of_a_small_sphere_in_water_um2_per_um3": {"400 to 700 nm": 9.1, "700 to 1350 nm": 5.1}, "mean_interband_ε2_from_800_to_2500_nm": 15}, "structure": {"cell": {"a": 13.16, "b": 7.704, "c": 9.638}, "sites": [["La", "8g", 0.162, 0.1672, 0.25], ["Ir", "4a", 0, 0, 0], ["Ir", "8e", 0.3294, 0, 0], ["Al", "4c", 0, 0.8667, 0.25], ["Al", "8f", 0, 0.3348, 0.0395], ["Al", "8g", 0.1025, 0.5585, 0.25], ["Al", "16h", 0.1657, 0.1697, 0.572]], "relaxed_in": "r²SCAN", "starting_structure": "a calculated one from the Materials Project"}, "ground_state": {"method": "r²SCAN", "program": "dft", "energy_above_hull_meV_per_atom": 0, "magnetic_order": "none"}, "notes_on_the_results": {"notes": ["The free electrons' plasma energy is 2.95 eV (3.5 along a, 3.1 along b and 2.1 along c). The plasmon is given for light polarised along a, where the crystal conducts best. That polarisation's ε₁ first rises through zero at 1.12 eV, but with an ε₂ of 7.6 that is too damped to count as a plasmon. The lowest zero that is sharp, or has little loss, is the plasmon at 15.96 eV.", "Up to 8 eV, the mean ε₂ of the transitions between bands has a local peak of 24 at 2.3 eV. For light polarised along a, the ε₂ of the transitions between bands is already over 1 at 0.3 eV, the lowest energy that is looked at, so no onset is given. A clear window, in which it stays under 1 just above the plasmon, is looked for only where the plasmon lies under 5 eV.", "At 633 nm, depending on the polarisation, it reflects 48% along a, 46% along b and 49% along c, a contrast of 3 points.", "Between 0.5 and 5 eV, a small sphere of it in water absorbs with its most prominent peak at 1.09 eV, where its cross-section for each volume is 9.5 μm² per μm³ and ε is −1.7 + 8.0i for the polarisation that absorbs most. By 5 eV that cross-section has risen further, to 43. The sphere's plasmon needs ε₁ near −3.5 and a small ε₂.", "From 3.93 eV to 5.40 eV, ε₁ is negative for one polarisation and positive for another, and that is the widest of several such stretches. But to count as hyperbolic it has to be larger in size than ε₂ in both, and no such range is 0.05 eV wide. Within that stretch it comes nearest at 5.01 eV, where ε is −2.2 + 12i along a, −2.2 + 12i along b and 1.9 + 11i along c."]}, "run_times": {"this_property": ["r²SCAN single point with independent-particle optics (28 atoms, 144 k-points, 72-point k-mesh for the optics, 323 bands, k·p interpolation between the k-points): 88 s on 16 vCPUs (AMD EPYC)."]}}